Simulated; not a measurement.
{"formula": "LiLa2HO3", "space_group": "Immm", "property": "phonon spectrum", "method": {"name": "harmonic phonons by finite displacements in r²SCAN", "program": "The DFT code for the forces and phonopy 4.13 for the interpolation, with our own scripts for the force constants and sums", "known_error": "In our tests of r²SCAN on insulators without moments, the highest optical frequency at Γ, without any longitudinal shift, was typically 1.3% from the measured one (91 crystals) and the entropy at 298 K 1.2% (62), with nine in ten within about 6 and 4%, but one soft polar mode was 30% too low."}, "notes": ["The force constants are from frozen waves at 12 distinct wavevectors, on a superlattice that is at least 10 Å across.", "The LO–TO splitting is from Born charges and ε∞ found by perturbation theory with r²SCAN.", "The optical frequencies at Γ are without the shift of the longitudinal modes.", "The sums over the modes are given whether or not the crystal survives to each temperature, and leave out anharmonicity and thermal expansion.", "An instability between the calculated wavevectors could be missed, as could a weak one to a uniform strain.", "The Debye temperature is that of a Debye spectrum with the same mean frequency, and can lie far from the usual one, which rests on the sound waves.", "The dispersion's lines are in the reciprocal axes of the conventional cell, and run from Γ up to the wave that doubles the primitive cell. A point with * is interpolated, which is least sure for the lowest branches, and can make a real mode imaginary. At ζ = 0 the longitudinal modes have their shift for that direction.", "Wavevectors q are in the reciprocal axes of the conventional cell.", "The remaining notes are on the crystal's structure and ground state.", "The gap in r²SCAN is typically 20 to 30% too narrow, by our tests."], "structure": {"cell": {"a": 3.569, "b": 3.77, "c": 12.906}, "sites": [["Li", "2a", 0, 0, 0], ["La", "4i", 0, 0, 0.3636], ["O", "2d", 0.5, 0, 0.5], ["O", "4i", 0, 0, 0.1768], ["H", "2b", 0, 0.5, 0.5]], "relaxed_in": "r²SCAN", "starting_structure": "a calculated one from the Materials Project"}, "values": {"has_imaginary_modes": false, "highest_frequency_cm-1": 1370, "optical_frequencies_at_gamma_cm-1": [94, 99, 155, 180, 183, 225, 232, 260, 268, 287, 330, 390, 418, 472, 657, 830, 976, 1349], "highest_longitudinal_frequency_at_gamma_cm-1": 1365, "frequencies_at_zone_boundary_cm-1": {"q = (0, 0, 1)": [69, 77, 80, 80, 146, 158, 163, 204, 205, 213, 228, 300, 342, 388, 396, 473, 533, 657, 918, 976, 1349], "q = (0, 1/2, 1/2)": [78, 83, 89, 114, 158, 179, 217, 221, 232, 239, 324, 332, 336, 413, 460, 484, 524, 610, 743, 1049, 1354], "q = (1/2, 0, 1/2)": [82, 86, 105, 114, 163, 189, 212, 244, 263, 277, 284, 302, 375, 386, 401, 453, 586, 659, 788, 980, 1370], "q = (1/2, 1/2, 0)": [112, 119, 122, 140, 152, 159, 167, 198, 212, 255, 288, 313, 348, 359, 398, 470, 546, 617, 732, 1011, 1356]}, "dispersion_cm-1": {"(ζ, 0, 0)": {"ζ = 0": [0, 0, 0, 94, 99, 180, 183, 225, 232, 237, 260, 268, 330, 390, 404, 418, 571, 657, 830, 976, 1365], "ζ = 1/4*": [60, 63, 92, 111, 137, 186, 190, 194, 238, 258, 287, 288, 356, 371, 424, 430, 575, 659, 807, 978, 1368], "ζ = 1/2": [82, 85, 93, 139, 149, 199, 202, 244, 265, 277, 298, 314, 331, 386, 429, 444, 586, 659, 788, 980, 1370], "ζ = 3/4*": [79, 79, 89, 120, 151, 163, 175, 224, 247, 247, 277, 301, 363, 367, 415, 450, 562, 658, 839, 976, 1362], "ζ = 1": [69, 77, 80, 80, 146, 158, 163, 204, 205, 213, 228, 300, 342, 388, 396, 473, 533, 657, 918, 976, 1349]}, "(0, ζ, 0)": {"ζ = 0": [0, 0, 0, 94, 99, 155, 180, 225, 232, 260, 268, 287, 324, 390, 394, 418, 472, 690, 830, 1047, 1349], "ζ = 1/4*": [54, 78, 91, 102, 122, 189, 201, 209, 219, 242, 310, 320, 323, 411, 432, 439, 467, 664, 791, 1050, 1351], "ζ = 1/2": [77, 78, 83, 137, 153, 175, 192, 230, 240, 253, 299, 336, 345, 412, 460, 486, 523, 610, 743, 1049, 1354], "ζ = 3/4*": [50, 78, 79, 121, 149, 163, 171, 198, 221, 238, 268, 319, 378, 396, 452, 468, 473, 659, 823, 1021, 1351], "ζ = 1": [69, 77, 80, 80, 146, 158, 163, 204, 205, 213, 228, 300, 342, 388, 396, 473, 533, 657, 918, 976, 1349]}, "(0, 0, ζ)": {"ζ = 0": [0, 0, 0, 94, 99, 155, 183, 225, 229, 232, 268, 287, 330, 390, 391, 472, 531, 657, 917, 976, 1349], "ζ = 1/4*": [21, 25, 41, 93, 98, 156, 185, 219, 227, 228, 263, 289, 332, 389, 392, 472, 531, 657, 917, 976, 1349], "ζ = 1/2": [41, 47, 80, 90, 95, 159, 190, 204, 218, 222, 251, 294, 337, 388, 394, 473, 532, 657, 918, 976, 1349], "ζ = 3/4*": [58, 66, 84, 89, 117, 162, 182, 198, 209, 216, 237, 298, 341, 388, 396, 473, 533, 657, 918, 976, 1349], "ζ = 1": [69, 77, 80, 80, 146, 158, 163, 204, 205, 213, 228, 300, 342, 388, 396, 473, 533, 657, 918, 976, 1349]}}, "density_of_states": {"bin_width_cm-1": 100, "percent_of_modes": [10, 24, 19, 13, 12, 4, 5, 3, 1, 2, 3, 0, 0, 5]}, "mean_frequency_cm-1": 388, "mean_frequency_by_element_cm-1": {"Li": 447, "La": 137, "O": 323, "H": 1025}, "debye_temperature_of_the_mean_frequency_K": 744, "widest_gap_cm-1": 298, "branch_groups": [{"branches": 17, "range_cm-1": [0, 586], "kinetic_energy_percent": {"O": 51, "La": 35, "Li": 13}}, {"branches": 1, "range_cm-1": [610, 690], "kinetic_energy_percent": {"Li": 80, "O": 19}}, {"branches": 1, "range_cm-1": [732, 918], "kinetic_energy_percent": {"H": 92}}, {"branches": 1, "range_cm-1": [976, 1051], "kinetic_energy_percent": {"H": 96}}, {"branches": 1, "range_cm-1": [1349, 1370], "kinetic_energy_percent": {"H": 98}}], "zero_point_energy_meV_per_atom": 72.1, "vibrational_free_energy_meV_per_atom": {"50 K": 72, "100 K": 70, "200 K": 60, "298 K": 42, "600 K": -49, "1000 K": -223}, "vibrational_entropy_J_per_K_mol_atoms": {"50 K": 1.5, "100 K": 5.7, "200 K": 14.1, "298 K": 21.0, "600 K": 35.6, "1000 K": 47.5}, "isochoric_heat_capacity_J_per_K_mol_atoms": {"50 K": 3.5, "100 K": 8.9, "200 K": 15.5, "298 K": 18.7, "600 K": 22.6, "1000 K": 24.0}, "isochoric_specific_heat_at_298_K_J_per_g_K": 0.392, "mean_on_site_force_constant_N_per_m": {"Li": 97, "La": 191, "O": 114, "H": 67}, "rms_displacement_along_one_axis_at_298_K_Å": {"Li": 0.133, "La": 0.069, "O": 0.09, "H": 0.144}, "rms_displacement_along_one_axis_at_0_K_Å": {"Li": 0.087, "La": 0.033, "O": 0.062, "H": 0.135}, "rms_displacement_by_axis_at_298_K_Å": {"Li": {"a": 0.086, "b": 0.078, "c": 0.2}, "La": {"a": 0.069, "b": 0.075, "c": 0.062}, "O": {"a": 0.097, "b": 0.088, "c": 0.083}, "H": {"a": 0.12, "b": 0.14, "c": 0.167}}}, "ground_state": {"method": "r²SCAN", "program": "dft", "energy_above_hull_meV_per_atom": 0, "magnetic_order": "none"}, "notes_on_the_results": {"notes": ["The zone's boundary is listed only where a wave doubles the cell. The softest mode there has 93% of its kinetic energy on La, and moves the atoms mostly along a."]}, "run_times": {"this_property": ["r²SCAN single point, 13 runs (7 atoms, 512 k-points): 19 to 48 s each on 4 vCPUs (AMD EPYC), summing to 6.2 min.", "r²SCAN single point, 65 runs: from 9 s (14 atoms, 256 k-points) to 44 s (28 atoms, 128 k-points) on 16 vCPUs, summing to 29 min.", "r²SCAN DFPT permittivity and Born charges with their ground state (7 atoms, 100 k-points, further k-points of its own for the field's response): 15 s on 4 vCPUs (AMD EPYC).", "phonopy, phonon spectrum and thermal properties from given force constants (7 atoms): 3 s on 4 vCPUs (Intel Xeon).", "phonopy, phonon density of states from given force constants (7 atoms): 3 s on 4 vCPUs (Intel Xeon).", "phonopy, phonon dispersion from given force constants (7 atoms): 2 s on 4 vCPUs (Intel Xeon).", "Together these used 8.2 vCPU-hours."]}}